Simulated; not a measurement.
{"material": "amorphous Si₇₃Al₂₇ oxynitride with 58% N", "family": "silicate glasses and oxynitrides", "design": {"base": "Si", "second": "Al", "second_percent": 27, "third": null, "third_percent": 0, "fourth": null, "fourth_percent": 0, "nitrogen": 58}, "nominal_atomic_percent": {"Al": 11.04, "N": 34.29, "O": 24.83, "Si": 29.85}, "method": "The learned potential PET-MAD-S 1.6 cooled 6 melts of about 100 atoms (starting temperature 3700 to 4400 K) at 82 to 96 K/ps, with its pressure corrected to DFT's, to 45% of their starting temperature, and then to 300 K in a few ps. r²SCAN+rVV10 then relaxed each glass's atoms and volume at 0 K. Springs kept the hot anions from pairing. So fast a quench leaves more disorder than a real glass has, and the composition may really crystallise or unmix. VASP then calculated the cells in r²SCAN+rVV10 at one k-point, without spin. A learned potential proposes how the ions follow a strain or a field, and directions in which it slides are pinned. That can leave one cell's modulus a fifth too high. The moduli are Voigt's averages, an upper bound. Neighbours are counted within 1.32 times the cation's usual distance to its three nearest anions, and their means are over the cations. The mean bond length averages each kind of bond's median. The formation energy is from the elements' crystals and molecules, with no correction. The electrons' responses are plain r²SCAN's. The spectrum is of independent electrons on a finer mesh, with the empty bands raised by HSE06's shift. Tauc's line is fitted where α is 30,000 to 200,000 per cm, and no gap is given where it ends well below the cells' lowest transitions. The index is at 633 nm, from ε∞ in a finite field, with that spectrum's dispersion.", "check_against_measurements": {"summary": "Against measurements on dense films and bulk glasses of oxides and oxynitrides, this method's mean error, and its root-mean-square error in a change, were: density 1% low and 5% (45 cases); Young's modulus 18% low and 21% (29 cases); index 1% high and 3% (34 cases); dielectric constant κ 3% low and 37% (76 cases); Tauc gap 13% low and 23% (31 cases, and 1 with no value). Over amorphous materials of all sorts, they were 1% high and 2% for 50 bond lengths, and 1% high and 13% for 53 coordination numbers. No formation energy or thermal conductivity was compared.", "properties": {"density": {"bar": "met", "least_change_taken_as_resolved": "12%"}, "Young's modulus": {"bar": "missed, with an error in a change of 21% (23% among films), against a bar of 11% and 64% for predicting no change", "least_change_taken_as_resolved": "26%"}, "refractive index": {"bar": "missed, with an error in a change of 4.1% among films, against a bar of 3.5% and 19% for predicting no change", "least_change_taken_as_resolved": "7%"}, "dielectric constant κ": {"bar": "missed, with an error in a change of 37% (45% among films), against a bar of 15% and 90% for predicting no change", "least_change_taken_as_resolved": "45%"}, "Tauc gap": {"bar": "missed, with an error in a change of 23%, against a bar of 9% and 39% for predicting no change", "least_change_taken_as_resolved": "26%"}, "mean bond length": {"bar": "missed, with an error in a change of 2.7% among films, against a bar of 2% and 22% for predicting no change", "least_change_taken_as_resolved": "4%"}, "mean coordination number": {"bar": "missed, with an error in a change of 13% (15% among films), against a bar of 10% and 69% for predicting no change", "least_change_taken_as_resolved": "17%"}}}, "density_g_per_cm3": {"mean": 2.938, "standard_error": 0.017, "cells": 6}, "youngs_modulus_gpa": {"mean": 184.638, "standard_error": 4.258, "cells": 6}, "refractive_index": {"mean": 1.857, "standard_error": 0.01, "cells": 4}, "static_dielectric_constant": {"mean": 7.854, "standard_error": 0.411, "cells": 4}, "tauc_gap_ev": {"mean": 5.057, "standard_error": 0.056, "cells": 4}, "mean_coordination": {"mean": 4.045, "standard_error": 0.016, "cells": 6}, "mean_bond_length_angstrom": {"mean": 1.743, "standard_error": 0.002, "cells": 6}, "formation_energy_ev_per_atom": {"mean": -1.847, "standard_error": 0.01, "cells": 6}, "neighbours": {"Al": {"N": {"number": 2.621, "median_distance_angstrom": 1.873}, "O": {"number": 1.485, "median_distance_angstrom": 1.825}}, "N": {"Al": {"number": 0.84, "median_distance_angstrom": 1.873}, "Si": {"number": 2.306, "median_distance_angstrom": 1.73}}, "O": {"Al": {"number": 0.653, "median_distance_angstrom": 1.825}, "Si": {"number": 1.66, "median_distance_angstrom": 1.647}}, "Si": {"N": {"number": 2.639, "median_distance_angstrom": 1.73}, "O": {"number": 1.383, "median_distance_angstrom": 1.647}}}, "spectrum": {"note": "Near and below the gap it includes the defect states that so fast a quench leaves.", "photon_energy_ev": [4.1, 4.6, 5.1, 5.6, 6.1, 6.6, 7.1, 7.6, 8.1], "epsilon_2": [0.003, 0.01, 0.058, 0.156, 0.347, 0.716, 1.188, 1.679, 2.19]}, "notes_on_the_results": {"remarks": ["HSE06's highest filled and lowest empty levels at Γ, which may be a defect's, lie 4.62, 4.41, 4.64, 3.90 eV apart in the cells. It puts the six levels on each side of the gap 0.93 eV further apart, on average, than r²SCAN does.", "Tauc's line is fitted to the cells' mean r²SCAN spectrum of independent electrons, raised by that much, where α is 30,000 to 200,000 cm⁻¹. α first reaches 10,000 cm⁻¹ at 5.20 eV and 100,000 cm⁻¹ at 6.55 eV.", "The cells' own indices are 1.848, 1.886, 1.847, 1.848, and those cells' mean density is 2.945 g/cm³."]}, "run_times": ["melt and quench on the learned potential PET-MAD-S 1.6, 6 runs (98 to 103 atoms): 7,453 to 8,297 s each on 4 vCPUs (AMD EPYC).", "r²SCAN+rVV10 relaxation in VASP, 6 runs (98 to 103 atoms): 202 to 392 s each on 16 vCPUs (AMD EPYC, Intel Xeon).", "r²SCAN response to a field in VASP, 4 runs (98 to 103 atoms): 338 to 570 s each on 16 vCPUs (Intel Xeon).", "r²SCAN+rVV10 force constants in VASP, 4 runs (98 to 103 atoms): 331 to 729 s each on 16 vCPUs (AMD EPYC, Intel Xeon).", "r²SCAN+rVV10 elastic constants in VASP, 6 runs (98 to 103 atoms): 512 to 833 s each on 16 vCPUs (AMD EPYC).", "HSE06 levels in VASP, 4 runs (98 to 103 atoms): 71 to 94 s each on 16 vCPUs (Intel Xeon).", "r²SCAN optical spectrum in VASP, 4 runs (98 to 103 atoms): 289 to 490 s each on 16 vCPUs (AMD EPYC, Intel Xeon)."]}